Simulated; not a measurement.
{"series": "The prismatic stacking fault on (1 1 -2 0), with a shift of 1/2[1 -1 0 1] in wurtzite crystals", "what_changes": "the crystal", "about": "These values are gathered from the members' own records, and the series may have further members that aren't given here. A pair of members is compared in the methods that have both. The methods disagree on it if two put it in opposite orders, each by more than any stated margin, and it's otherwise too close to tell if one is within that margin. Signs are counted likewise. A percentage is null where the mean size is within the margin. Agreement between methods doesn't show that they're right.", "quantities": [{"quantity": "the fault's energy, in mJ/m²", "methods_and_checks": ["r²SCAN relaxed a member in our DFT code, with plane waves and PAW, and any other functional is a single point on that structure, scaled to its own volume but for HSE06 and TASK. Boundaries of this sort haven't been checked against measurements."], "members": [{"member": "BeO", "r2SCAN": 1139.0, "HSE06": 1079.0, "PBEsol": 1069.0, "LDA": 1157.0}, {"member": "BN", "r2SCAN": 2397.0, "HSE06": 2327.0, "PBEsol": 2308.0, "LDA": 2434.0}, {"member": "AlN", "r2SCAN": 1136.0, "HSE06": 1100.0, "PBEsol": 1066.0, "LDA": 1121.0}, {"member": "SiC", "r2SCAN": 1430.0, "HSE06": 1405.0, "PBEsol": 1358.0, "LDA": 1419.0}, {"member": "ZnO", "r2SCAN": 522.0, "HSE06": 496.0, "PBEsol": 487.0, "LDA": 548.0}, {"member": "ZnS", "r2SCAN": 392.0, "HSE06": 364.0, "PBEsol": 370.0, "LDA": 418.0}, {"member": "GaN", "r2SCAN": 1021.0, "HSE06": 998.0, "PBEsol": 964.0, "LDA": 1036.0}, {"member": "GaP", "r2SCAN": 546.0, "HSE06": 523.0, "PBEsol": 499.0, "LDA": 539.0}, {"member": "GaAs", "r2SCAN": 457.0, "HSE06": 440.0, "PBEsol": 409.0, "LDA": 447.0}, {"member": "CdS", "r2SCAN": 260.0, "HSE06": 245.0, "PBEsol": 248.0, "LDA": 286.0, "r2SCAN in VASP": 261.0}, {"member": "CdSe", "r2SCAN": 223.0, "HSE06": 212.0, "PBEsol": 210.0, "LDA": 245.0}, {"member": "InN", "r2SCAN": 660.0, "HSE06": 646.0, "PBEsol": 627.0, "LDA": 675.0}, {"member": "InP", "r2SCAN": 403.0, "HSE06": 386.0, "PBEsol": 373.0, "LDA": 407.0}, {"member": "InAs", "note": "In HSE06 our DFT code warned of gap_may_close. That is a numerical caution on a cell with little or no gap, and not a finding.", "r2SCAN": 344.0, "HSE06": 331.0, "PBEsol": 312.0, "LDA": 345.0}], "agreement": {"margin": 2.0, "all methods": {"on_each_member's_sign": {"agree": 14, "disagree": 0}, "on_each_pair's_order": {"agree": 88, "disagree": 3}}, "HSE06 against r2SCAN": {"on_each_member's_sign": {"agree": 14, "disagree": 0}, "on_each_pair's_order": {"agree": 90, "disagree": 1}, "mean_difference": -27.0, "mean_absolute_difference_as_percent_of_the_mean_size": 3.5, "mean_absolute_difference_in_changes_between_members_as_percent_of_their_mean_size": 2.9}, "PBEsol against r2SCAN": {"on_each_member's_sign": {"agree": 14, "disagree": 0}, "on_each_pair's_order": {"agree": 91, "disagree": 0}, "mean_difference": -45.0, "mean_absolute_difference_as_percent_of_the_mean_size": 5.8, "mean_absolute_difference_in_changes_between_members_as_percent_of_their_mean_size": 4.4}, "LDA against r2SCAN": {"on_each_member's_sign": {"agree": 14, "disagree": 0}, "on_each_pair's_order": {"agree": 89, "disagree": 2}, "mean_difference": 10.5, "mean_absolute_difference_as_percent_of_the_mean_size": 2.1, "mean_absolute_difference_in_changes_between_members_as_percent_of_their_mean_size": 3.1}}}, {"quantity": "the narrowing of the gap in the repeated cell, in eV", "methods_and_checks": ["Repeating the fault confines an edge that it doesn't bind, which lessens a narrowing or makes it negative. A lone fault has no such part. r²SCAN relaxed a member in our DFT code, with plane waves and PAW, and any other functional is a single point on that structure, scaled to its own volume but for HSE06 and TASK. Against 12 measured falls of an exciton's energy at stacking faults, HSE06's narrowing had a median error of 23% (0.03 eV). It was within 15% for six of seven faults in 4H-SiC and 78% too large for the (4,1) fault, and 31 to 52% too small in GaN, ZnO and GaAs. Other boundaries' levels weren't checked. Cells half as long again moved five narrowings by 0.02 eV (14%) on average, and more than doubled 3C-SiC's, which is polar."], "members": [{"member": "BeO", "HSE06": 0.309, "r2SCAN": 0.349, "TASK": 0.248}, {"member": "BN", "HSE06": 0.298, "r2SCAN": 0.342, "TASK": 0.291}, {"member": "AlN", "HSE06": 0.207, "r2SCAN": 0.22, "TASK": 0.193}, {"member": "SiC", "HSE06": 0.08, "r2SCAN": 0.098, "TASK": 0.092}, {"member": "ZnO", "HSE06": 0.007, "r2SCAN": 0.001, "TASK": -0.005}, {"member": "ZnS", "HSE06": 0.054, "r2SCAN": 0.052, "TASK": 0.056}, {"member": "GaN", "HSE06": 0.093, "r2SCAN": 0.097, "TASK": 0.096}, {"member": "GaP", "HSE06": 0.065, "r2SCAN": 0.068, "TASK": 0.146}, {"member": "GaAs", "HSE06": 0.03, "r2SCAN": 0.031, "TASK": 0.037}, {"member": "CdS", "HSE06": 0.044, "r2SCAN": 0.041, "TASK": 0.054}, {"member": "CdSe", "HSE06": 0.032, "r2SCAN": 0.029, "TASK": 0.047}, {"member": "InN", "HSE06": 0.019, "r2SCAN": 0.022, "TASK": 0.026}, {"member": "InP", "HSE06": 0.046, "r2SCAN": 0.048, "TASK": 0.061}, {"member": "InAs", "note": "In HSE06 our DFT code warned of gap_may_close. That is a numerical caution on a cell with little or no gap, and not a finding.", "HSE06": 0.023, "r2SCAN": 0.028, "TASK": 0.038}], "agreement": {"margin": 0.01, "all methods": {"on_each_member's_sign": {"agree": 13, "disagree": 0, "too_close_to_tell": 1}, "on_each_pair's_order": {"agree": 75, "disagree": 3, "too_close_to_tell": 13}}, "r2SCAN against HSE06": {"on_each_member's_sign": {"agree": 13, "disagree": 0, "too_close_to_tell": 1}, "on_each_pair's_order": {"agree": 79, "disagree": 0, "too_close_to_tell": 12}, "mean_difference": 0.0085, "mean_absolute_difference_as_percent_of_the_mean_size": 11.2, "mean_absolute_difference_in_changes_between_members_as_percent_of_their_mean_size": 15.3}, "TASK against HSE06": {"on_each_member's_sign": {"agree": 13, "disagree": 0, "too_close_to_tell": 1}, "on_each_pair's_order": {"agree": 78, "disagree": 3, "too_close_to_tell": 10}, "mean_difference": 0.00521, "mean_absolute_difference_as_percent_of_the_mean_size": 20.0, "mean_absolute_difference_in_changes_between_members_as_percent_of_their_mean_size": 28.0}}}]}